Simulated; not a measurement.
{"formula": "Cu2ZnGeS4", "space_group": "I-42m", "property": "effective masses", "method": {"name": "r²SCAN without spin–orbit coupling or phonons, as the bare bands' conductivity masses, averaged over each edge's carriers at 300 K", "program": "The DFT code and BoltzTraP2 26.3.1"}, "notes": ["A carrier's mass is the harmonic mean over directions.", "The distance to the next band is the least at one k-point, among the states within 0.1 eV of the edge.", "Spin–orbit coupling splits a degenerate valence top, and can make the holes' density-of-states mass lighter.", "The remaining notes are on the crystal's structure and ground state.", "r²SCAN puts Cu's and Ag's filled d levels too high, so such a compound's gap is typically 0.6 to 1.1 eV too narrow, and can close."], "caution": "Some of these results are doubtful; see the notes after them.", "values": {"electron_mass_mₑ": 0.2, "electron_masses_by_direction_mₑ": {"in the ab plane": 0.19, "along c": 0.22}, "electron_density_of_states_mass_mₑ": 0.19, "effective_density_of_conduction_states_at_300_K_per_cm3": 2e+18, "conduction_bottom_at": "Γ", "distance_to_the_next_conduction_band_eV": 1.29, "hole_mass_mₑ": 0.78, "hole_masses_by_direction_mₑ": {"in the ab plane": 0.76, "along c": 0.84}, "hole_density_of_states_mass_mₑ": 1.5, "effective_density_of_valence_states_at_300_K_per_cm3": 4.8e+19, "valence_top_at": "Γ", "distance_to_the_next_valence_band_eV": 0.0}, "structure": {"cell": {"a": 5.28, "c": 10.626}, "sites": [["Cu", "4d", 0, 0.5, 0.25], ["Zn", "2a", 0, 0, 0], ["Ge", "2b", 0, 0, 0.5], ["S", "8i", 0.2422, 0.2422, 0.373]], "relaxed_in": "r²SCAN", "starting_structure": "a calculated one from the Materials Project"}, "ground_state": {"method": "r²SCAN", "program": "dft", "energy_above_hull_meV_per_atom": 0, "magnetic_order": "none"}, "notes_on_the_results": {"notes": ["Two bands meet at the valence top.", "The gap of these bands, 0.78 eV, is well under HSE06's with spin–orbit coupling, 1.62, so a light band's mass is probably too light."], "on_the_method": {"known_error": "These bands' gap is far from HSE06's, which our tests don't cover, and a light band's mass can then be off by a factor of two or more."}}, "run_times": {"this_property": ["r²SCAN single point with band energies, 3 runs (8 atoms, 147 k-points): from 8 s (bands at 46 k-points) to 17 s (bands at 173 k-points) on 4 vCPUs (AMD EPYC), summing to 37 s.", "r²SCAN single point with band energies, 3 runs (8 atoms, 147 k-points): from 15 s (bands at 251 k-points) to 27 s (bands at 320 k-points) on 16 vCPUs, summing to 62 s.", "BoltzTraP2, band interpolation and Boltzmann transport (8 atoms, 4 bands, 536 irreducible k-points): 29 s on 4 vCPUs (AMD EPYC).", "Together these used 21 vCPU-minutes."]}}